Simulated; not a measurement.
{"formula": "Ca6Pd2Si", "space_group": "P-62m", "property": "plasma frequency and Fermi velocity", "method": {"name": "r²SCAN", "program": "The DFT code and BoltzTraP2 26.3.1", "known_error": "In our tests on 28 metals, its plasma frequencies missed the measured ones by 13% in the median and were mostly too high, most of all in the magnets Fe and FeSn, at 1.7 and 2.6 times the measured."}, "notes": ["BoltzTraP2 interpolated the bands from 209 irreducible k-points. The sums over the Fermi surface are at 300 K, without spin–orbit coupling. The plasma frequency is Drude's, unscreened. All electrons are taken to have one mean free path λ, which isn't calculated. Correlations that make electrons heavier are left out."], "values": {"plasma_frequency_eV": 2.72, "rms_fermi_velocity_1e5_m_per_s": 3.58, "resistivity_times_mean_free_path_1e-16_ohm_m2": 26.0, "lowest_plasma_frequency_eV": 2.42, "highest_plasma_frequency_eV": 3.23, "resistivity_times_mean_free_path_along_best_axis_1e-16_ohm_m2": 20.1, "resistivity_times_mean_free_path_along_worst_axis_1e-16_ohm_m2": 30.3}, "structure": {"cell": {"a": 7.819, "c": 4.669}, "sites": [["Ca", "3f", 0.2592, 0, 0], ["Ca", "3g", 0.5909, 0, 0.5], ["Pd", "2c", "1/3", "2/3", 0], ["Si", "1b", 0, 0, 0.5]], "relaxed_in": "r²SCAN", "starting_structure": "a calculated one from the Open Quantum Materials Database"}, "ground_state": {"method": "r²SCAN", "program": "dft", "energy_above_hull_meV_per_atom": 75, "magnetic_order": "none"}, "notes_on_the_results": {"notes": ["The plasma frequency is 2.42 eV in the ab plane and 3.23 along c, with a root mean square of 2.72. On their own k-mesh, these sums have 0.61 states per eV and atom at the Fermi level.", "The resistivity times λ is 30.3 × 10⁻¹⁶ Ω m² in the ab plane and 20.1 along c, with a harmonic mean of 26.0."]}, "run_times": {"this_property": ["r²SCAN single point with band energies (9 atoms, 225 k-points, bands at 42 k-points): 14 s on 4 vCPUs (AMD EPYC).", "r²SCAN single point with band energies, 4 runs (9 atoms, 225 k-points): from 8 s (bands at 209 k-points) to 17 s (bands at 320 k-points) on 16 vCPUs (AMD EPYC), summing to 51 s.", "BoltzTraP2, band interpolation and Boltzmann transport, 3 runs (9 atoms, 5 bands): from 2 s (42 irreducible k-points) to 3 s (209 irreducible k-points) on 4 vCPUs (Intel Xeon), summing to 7 s.", "Together these used 15 vCPU-minutes."]}}